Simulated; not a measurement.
{"material": "P4/nmm ZrSiSe(001) on I4/mcm Hf₂Si(101)", "family": "joints between two conductors", "design": {"substrate": "Hf2Si", "film": "ZrSiSe", "fit": 1}, "method": "One abrupt interface between two stoichiometric slabs in vacuum, at 0 K, with the film strained to the substrate. Indices are on the axes of each space group's standard setting. Each crystal was relaxed beforehand in r²SCAN+rVV10 in VASP. The learned potential PET-MAD ranked its faces and endings, and with D3 chose the arrangement, and but for magnetic metals and some other magnets set the film's thinning and inner displacements and each slab's far face, which DFT holds as they are. r²SCAN+rVV10 in our DFT code (PAW, 480 eV, dipole correction) relaxed up to 6 Å on each side of the interface, and the same atoms of each slab alone, for up to three pairs of endings. The values are those of the pair with the highest work of separation less the cost of its two cuts, which is the potential's less what the bare slabs gain in DFT.", "check_against_measurements": {"summary": "The works were compared with published values for 30 pairs. The 6 pairs of solid elements, whose values rest on estimated surface energies, were 0.27 J/m² off (root mean square), but the 24 of a metal on a carbide, nitride or boride, mostly measured as liquid drops and then raised by 28% (the median by which the solid metals' calculated surface energies exceed their liquids' measured surface tensions), were 1.3 J/m² too high on average, and their differences hardly beat predicting none (1.15 against 1.26 J/m²). The work functions of 41 faces, nearly all of elements, were 0.31 eV off, and 0.11 eV too low on average. Works between other compounds, and the distance, are unchecked. About a fifth of the library was added after this comparison: most of its magnets, ordered alloys and semimetals, every crystal of over 24 atoms, and those with Pr, Nd or a noble gas.", "properties": {"work of separation": {"bar": "missed, with an error in a change of 1.18 J/m², against a bar of 0.45 and 1.44 for predicting no change", "least_change_taken_as_resolved": "1.45 J/m²"}, "contact potential": {"bar": "missed, with an error in a change of 0.41 eV, against a bar of 0.30 and 0.82 for predicting no change", "least_change_taken_as_resolved": "0.45 eV"}}}, "warnings": ["Nothing tests how far the two crystals would react in time, or whether this interface could be grown. Other faces, endings or oxygen contents can give very different values."], "caution": "Some of these results are doubtful; see the notes after them.", "substrate": {"formula": "Hf2Si", "space_group": "I4/mcm", "lattice_lengths_A": [6.538, 6.538, 5.157], "face": "(101)", "cells_in_the_ending": 1, "outer_planes_before_relaxing": "Hf, Si at 0.4 Å, Hf at 0.8 Å, Hf at 2.0 Å", "on_the_relaxed_bare_face": "each element's outermost atom lies at a depth of 0.0 Å for Hf and 0.2 Å for Si", "bare_work_function_eV": 3.5}, "film": {"formula": "ZrSiSe", "space_group": "P4/nmm", "lattice_lengths_A": [3.61, 3.61, 8.538], "face": "(001)", "cells_in_the_ending": 1, "outer_planes_before_relaxing": "Se, Zr at 1.0 Å", "on_the_relaxed_bare_face": "each element's outermost atom lies at a depth of 0.0 Å for Se, 1.1 Å for Zr and 3.2 Å for Si", "note": "The lattice lengths are the unstrained crystal's, and the bare levels the strained film's.", "bare_work_function_eV": 4.99}, "fit": "8 cells of ZrSiSe(001) on 4 of Hf₂Si(101), with [110] along [1-1-1], in 108.9 Å² and 168 atoms; the film is strained by +3.8% and +0.6% in the plane and −2.5% along its normal", "values": {"work_of_separation_J_per_m2": 1.47, "shortest_distance_across_A": 2.59, "contact_potential_eV": 1.5}, "standard_errors": {}, "definitions": {"work_of_separation_J_per_m2": "The energy to part the interface into two relaxed slabs, with the film still strained.", "shortest_distance_across_A": "The shortest distance between an atom of the substrate and one of the film.", "contact_potential_eV": "The film's work function less the substrate's, on the bare faces that join."}, "search": ["the learned potential PET-MAD, with D3's dispersion, relaxed 32 placings, and has a work of separation of 1.74 J/m² for this one", "Hf₂Si ends, before relaxing and in one cell of its face, in Hf, Si at 0.4 Å, Hf at 0.8 Å, Hf at 2.0 Å", "ZrSiSe ends, before relaxing and in one cell of its face, in Se, Zr at 1.0 Å"], "other_endings": [], "bonding": "shortest distance across 2.59 Å (Se–Hf, the film's atom first); contacts within 1.17 times their covalent radii and 0.7 Å of both atoms' shortest: Se–Hf 12.9 per nm² at 2.59–3.18 Å, Se–Si 0.9 per nm² at 2.64 Å, Zr–Hf 0.9 per nm² at 3.74 Å", "structure": {"cell_A": [[5.293, 0.0, 0.0], [-0.27, 20.569, 0.0], [0.0, 0.0, 40.96]], "symbols": "Hf Si Hf Hf Si Hf Hf Si Hf Hf Si Hf Hf Si Hf Hf Si Hf Hf Si Hf Hf Si Hf Hf Si Hf Hf Si Hf Hf Si Hf Hf Si Hf Hf Si Hf Hf Si Hf Hf Si Hf Hf Si Hf Hf Si Hf Hf Si Hf Hf Si Hf Hf Si Hf Hf Si Hf Hf Si Hf Hf Si Hf Hf Si Hf Se Zr Si Si Zr Se Se Zr Si Si Zr Se Se Zr Si Si Zr Se Se Zr Si Si Zr Se Se Zr Si Si Zr Se Se Zr Si Si Zr Se Se Zr Si Si Zr Se Se Zr Si Si Zr Se Se Zr Si Si Zr Se Se Zr Si Si Zr Se Se Zr Si Si Zr Se Se Zr Si Si Zr Se Se Zr Si Si Zr Se Se Zr Si Si Zr Se Se Zr Si Si Zr Se Se Zr Si Si Zr Se", "substrate_atoms": 72, "positions_from_the_learned_potential_A": [[4.27, 4.7, 6.79], [0.4, 0.24, 6.94], [1.69, 2.63, 7.49], [4.28, 2.05, 8.65], [0.37, 4.44, 9.08], [1.77, 0.08, 9.43], [1.75, 2.68, 10.71], [4.4, 3.45, 11.08], [4.52, 0.69, 11.48], [1.74, 0.09, 12.73], [3.12, 2.48, 13.11], [0.47, 3.25, 13.49], [4.43, 0.7, 14.73], [1.78, 1.5, 15.15], [3.31, 3.84, 15.52], [0.53, 3.21, 17.03], [0.46, 0.47, 17.1], [3.03, 1.14, 17.5], [0.24, 9.84, 6.79], [1.66, 5.38, 6.94], [2.94, 7.78, 7.49], [0.24, 7.19, 8.65], [1.63, 9.58, 9.08], [3.03, 5.22, 9.43], [3.0, 7.82, 10.71], [0.36, 8.59, 11.08], [0.48, 5.84, 11.48], [3.03, 5.23, 12.74], [4.43, 7.61, 13.13], [1.78, 8.38, 13.5], [0.57, 5.83, 14.79], [3.21, 6.64, 15.16], [4.63, 9.0, 15.52], [1.92, 8.34, 17.03], [2.1, 5.6, 17.1], [4.75, 6.41, 17.45], [1.49, 14.99, 6.79], [2.91, 10.52, 6.94], [4.2, 12.92, 7.49], [1.49, 12.34, 8.65], [2.88, 14.72, 9.08], [4.28, 10.36, 9.43], [4.26, 12.96, 10.71], [1.61, 13.73, 11.08], [1.74, 10.98, 11.48], [4.27, 10.36, 12.74], [0.36, 12.75, 13.1], [3.0, 13.52, 13.49], [1.72, 10.98, 14.77], [4.35, 11.76, 15.14], [0.48, 14.13, 15.48], [3.02, 13.48, 16.92], [3.18, 10.75, 17.05], [0.42, 11.63, 17.46], [2.75, 20.13, 6.79], [4.17, 15.66, 6.94], [0.16, 18.06, 7.49], [2.75, 17.48, 8.65], [4.14, 19.87, 9.08], [0.24, 15.5, 9.43], [0.22, 18.11, 10.71], [2.87, 18.88, 11.08], [2.99, 16.12, 11.48], [0.23, 15.5, 12.73], [1.6, 17.9, 13.11], [4.24, 18.66, 13.49], [2.98, 16.12, 14.75], [0.33, 16.89, 15.14], [1.71, 19.3, 15.5], [4.29, 18.62, 16.83], [4.42, 15.84, 17.09], [1.82, 16.74, 17.44], [3.75, 20.47, 34.17], [3.78, 17.9, 33.08], [2.45, 19.18, 30.95], [-0.2, 19.18, 30.95], [3.75, 20.47, 28.81], [3.78, 17.9, 27.83], [3.75, 20.47, 25.76], [3.78, 17.9, 24.77], [2.46, 19.19, 22.65], [-0.19, 19.19, 22.65], [3.82, 20.48, 20.54], [3.69, 17.96, 19.42], [3.95, 5.04, 34.17], [3.99, 2.47, 33.08], [2.65, 3.76, 30.95], [-0.0, 3.76, 30.95], [3.95, 5.04, 28.81], [3.99, 2.47, 27.83], [3.95, 5.04, 25.76], [3.99, 2.47, 24.77], [2.64, 3.76, 22.65], [-0.01, 3.76, 22.64], [3.87, 5.05, 20.55], [4.12, 2.51, 19.45], [1.34, 2.47, 34.17], [1.1, 20.47, 33.08], [0.03, 1.19, 30.95], [2.68, 1.18, 30.95], [1.34, 2.47, 28.81], [1.1, 20.47, 27.83], [1.34, 2.47, 25.76], [1.1, 20.47, 24.77], [0.07, 1.19, 22.66], [2.71, 1.19, 22.65], [1.39, 2.46, 20.54], [1.27, 20.49, 19.55], [3.88, 10.19, 34.17], [3.92, 7.62, 33.08], [2.58, 8.9, 30.95], [-0.07, 8.9, 30.95], [3.89, 10.18, 28.81], [3.92, 7.61, 27.83], [3.89, 10.18, 25.76], [3.92, 7.61, 24.77], [2.54, 8.89, 22.63], [-0.1, 8.9, 22.63], [3.87, 10.2, 20.52], [3.7, 7.64, 19.48], [1.27, 7.61, 34.17], [1.31, 5.04, 33.08], [-0.03, 6.33, 30.95], [2.61, 6.33, 30.95], [1.27, 7.61, 28.81], [1.31, 5.04, 27.83], [1.27, 7.61, 25.76], [1.31, 5.04, 24.77], [5.21, 6.31, 22.64], [2.56, 6.33, 22.64], [1.14, 7.57, 20.52], [1.12, 4.97, 19.41], [3.82, 15.33, 34.17], [3.85, 12.76, 33.08], [2.51, 14.04, 30.95], [-0.14, 14.04, 30.95], [3.82, 15.32, 28.81], [3.85, 12.75, 27.83], [3.82, 15.33, 25.76], [3.85, 12.75, 24.77], [2.55, 14.04, 22.63], [-0.11, 14.04, 22.63], [3.85, 15.35, 20.5], [3.99, 12.8, 19.41], [1.2, 12.76, 34.17], [1.24, 10.19, 33.08], [-0.1, 11.47, 30.95], [2.54, 11.47, 30.95], [1.21, 12.75, 28.81], [1.24, 10.18, 27.83], [1.21, 12.75, 25.76], [1.24, 10.18, 24.77], [-0.09, 11.47, 22.62], [2.56, 11.46, 22.64], [1.29, 12.74, 20.53], [1.21, 10.08, 19.45], [1.14, 17.9, 34.17], [1.17, 15.33, 33.08], [-0.17, 16.61, 30.95], [2.48, 16.61, 30.95], [1.14, 17.9, 28.81], [1.17, 15.33, 27.83], [1.14, 17.9, 25.76], [1.17, 15.33, 24.77], [-0.17, 16.61, 22.65], [2.49, 16.62, 22.64], [1.12, 17.91, 20.56], [1.23, 15.31, 19.57]], "relaxed_positions_A": [[4.27, 4.7, 6.79], [0.4, 0.24, 6.94], [1.69, 2.63, 7.49], [4.28, 2.05, 8.65], [0.37, 4.44, 9.08], [1.77, 0.08, 9.43], [1.75, 2.68, 10.71], [4.4, 3.45, 11.08], [4.52, 0.69, 11.48], [1.74, 0.08, 12.74], [3.1, 2.47, 13.12], [0.46, 3.23, 13.5], [4.4, 0.68, 14.72], [1.76, 1.5, 15.15], [3.3, 3.83, 15.5], [0.52, 3.22, 17.01], [0.42, 0.47, 17.08], [3.0, 1.08, 17.52], [0.24, 9.84, 6.79], [1.66, 5.38, 6.94], [2.94, 7.78, 7.49], [0.24, 7.19, 8.65], [1.63, 9.58, 9.08], [3.03, 5.22, 9.43], [3.0, 7.82, 10.71], [0.36, 8.59, 11.08], [0.48, 5.84, 11.48], [3.02, 5.21, 12.75], [4.41, 7.6, 13.13], [1.77, 8.37, 13.5], [0.54, 5.82, 14.79], [3.2, 6.63, 15.14], [4.61, 8.99, 15.51], [1.92, 8.33, 17.01], [2.09, 5.62, 17.07], [4.71, 6.44, 17.46], [1.49, 14.99, 6.79], [2.91, 10.52, 6.94], [4.2, 12.92, 7.49], [1.49, 12.34, 8.65], [2.88, 14.72, 9.08], [4.28, 10.36, 9.43], [4.26, 12.96, 10.71], [1.61, 13.73, 11.08], [1.74, 10.98, 11.48], [4.27, 10.35, 12.76], [0.34, 12.74, 13.11], [2.99, 13.51, 13.5], [1.7, 10.98, 14.8], [4.35, 11.76, 15.15], [0.47, 14.14, 15.48], [3.04, 13.48, 16.92], [3.18, 10.75, 17.07], [0.4, 11.65, 17.51], [2.75, 20.13, 6.79], [4.17, 15.66, 6.94], [0.16, 18.06, 7.49], [2.75, 17.48, 8.65], [4.14, 19.87, 9.08], [0.24, 15.5, 9.43], [0.22, 18.11, 10.71], [2.87, 18.88, 11.08], [2.99, 16.12, 11.48], [0.23, 15.49, 12.74], [1.58, 17.88, 13.12], [4.24, 18.65, 13.48], [2.95, 16.11, 14.79], [0.32, 16.89, 15.14], [1.7, 19.3, 15.48], [4.29, 18.63, 16.84], [4.41, 15.85, 17.11], [1.81, 16.83, 17.49], [3.75, 20.49, 34.25], [3.79, 17.92, 33.16], [2.45, 19.2, 31.03], [-0.2, 19.2, 31.03], [3.76, 20.49, 28.89], [3.79, 17.92, 27.9], [3.76, 20.49, 25.83], [3.79, 17.92, 24.85], [2.49, 19.21, 22.72], [-0.19, 19.2, 22.71], [3.81, 20.49, 20.61], [3.71, 17.98, 19.45], [3.96, 5.06, 34.25], [3.99, 2.49, 33.16], [2.65, 3.78, 31.03], [0.0, 3.78, 31.03], [3.96, 5.06, 28.89], [3.99, 2.49, 27.9], [3.96, 5.06, 25.83], [3.99, 2.49, 24.85], [2.63, 3.77, 22.71], [-0.01, 3.77, 22.69], [3.89, 5.05, 20.61], [4.1, 2.52, 19.45], [1.34, 2.49, 34.25], [1.11, 20.49, 33.16], [0.04, 1.21, 31.03], [2.68, 1.2, 31.03], [1.35, 2.49, 28.89], [1.11, 20.49, 27.9], [1.35, 2.49, 25.83], [1.11, 20.49, 24.85], [0.06, 1.21, 22.72], [2.72, 1.21, 22.71], [1.38, 2.48, 20.61], [1.27, 20.5, 19.61], [3.89, 10.21, 34.25], [3.92, 7.64, 33.16], [2.59, 8.92, 31.03], [-0.06, 8.92, 31.03], [3.89, 10.2, 28.89], [3.92, 7.63, 27.9], [3.89, 10.2, 25.83], [3.93, 7.63, 24.85], [2.55, 8.91, 22.69], [-0.1, 8.92, 22.69], [3.85, 10.22, 20.58], [3.73, 7.65, 19.53], [1.28, 7.63, 34.25], [1.31, 5.06, 33.16], [-0.03, 6.35, 31.03], [2.62, 6.35, 31.03], [1.28, 7.63, 28.89], [1.31, 5.06, 27.9], [1.28, 7.63, 25.83], [1.31, 5.06, 24.85], [5.21, 6.32, 22.71], [2.57, 6.34, 22.69], [1.15, 7.6, 20.59], [1.12, 4.98, 19.43], [3.82, 15.35, 34.25], [3.86, 12.78, 33.16], [2.52, 14.06, 31.03], [-0.13, 14.06, 31.03], [3.82, 15.34, 28.89], [3.86, 12.77, 27.9], [3.82, 15.35, 25.83], [3.86, 12.77, 24.85], [2.56, 14.07, 22.7], [-0.11, 14.07, 22.69], [3.86, 15.37, 20.57], [3.98, 12.83, 19.46], [1.21, 12.78, 34.25], [1.24, 10.21, 33.16], [-0.09, 11.49, 31.03], [2.55, 11.49, 31.03], [1.21, 12.77, 28.89], [1.24, 10.2, 27.9], [1.21, 12.77, 25.83], [1.25, 10.2, 24.85], [-0.09, 11.49, 22.68], [2.56, 11.49, 22.69], [1.28, 12.78, 20.6], [1.19, 10.09, 19.48], [1.14, 17.92, 34.25], [1.18, 15.35, 33.16], [-0.16, 16.63, 31.03], [2.48, 16.63, 31.03], [1.14, 17.92, 28.89], [1.18, 15.35, 27.9], [1.14, 17.92, 25.83], [1.18, 15.35, 24.85], [-0.16, 16.64, 22.71], [2.51, 16.64, 22.7], [1.15, 17.94, 20.64], [1.24, 15.34, 19.57]], "largest_force_eV_per_A": 0.014}, "notes_on_the_results": {"warnings": ["ZrSiSe has few states at its Fermi level, which its faces, strain or doping can therefore move, and it's calculated without spin–orbit coupling."]}, "run_times": ["structure search with the learned potential PET-MAD and D3 (168 atoms): 248 s on 16 vCPUs (AMD EPYC).", "r²SCAN+rVV10 relaxation of a slab in our DFT code, 3 runs (72 to 168 atoms): 374 to 1,318 s each on 16 vCPUs (Intel Xeon).", "r²SCAN+rVV10 single point of a slab in our DFT code (168 atoms): 378 s on 60 vCPUs (AMD EPYC).", "r²SCAN+rVV10 single point of a slab in our DFT code, 2 runs (72 to 96 atoms): 148 to 314 s each on 16 vCPUs (Intel Xeon)."]}